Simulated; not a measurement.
{"formula": "Ba3V4(PO4)6", "space_group": "P2_1", "property": "magnetic ground state among collinear orders", "method": {"name": "r²SCAN+U (U = 1 eV on V)", "program": "dft", "known_error": "On oxides and halides with a U in our tests, it told rightly whether a magnet has a net moment or is an antiferromagnet in 158 of 184, missed measured ordered moments by 0.3 μB on average, and gave an order to 10 of 11 that really have none. Its competing phases and elements may have used any of our builds. Put on one zero, their energies agreed within 0.13 meV per atom in nine of ten, but about one magnetic run in fifty ended in another state."}, "notes": ["The moments are spins alone, and a site's is that within a sphere whose radius is about 0.4 of its atom's shortest bond.", "A label such as V1 counts that element's sites, in the structure's order.", "In our tests on oxides, the gap in r²SCAN with a U missed measured ones by 0.5 eV on average, and was about as often too wide as too narrow."], "caution": "Some of these results are doubtful; see the notes after them.", "structure": {"cell": {"a": 9.888, "b": 9.925, "c": 9.967, "beta": 90.09}, "sites": [["Ba", "2a", 0.0717, 0, 0.1962], ["Ba", "2a", 0.2925, 0.2418, 0.9542], ["Ba", "2a", 0.4303, 0.8676, 0.6648], ["V", "2a", 0.0808, 0.8507, 0.8328], ["V", "2a", 0.1467, 0.2964, 0.5995], ["V", "2a", 0.3564, 0.5929, 0.1041], ["V", "2a", 0.4092, 0.0261, 0.3363], ["P", "2a", 0.0392, 0.6622, 0.1162], ["P", "2a", 0.1256, 0.9824, 0.5234], ["P", "2a", 0.2312, 0.3144, 0.2912], ["P", "2a", 0.2763, 0.5676, 0.7897], ["P", "2a", 0.3698, 0.9042, 0.0202], ["P", "2a", 0.4576, 0.2141, 0.6274], ["O", "2a", 0.0131, 0.5109, 0.0996], ["O", "2a", -0.0043, 0.7263, 0.9803], ["O", "2a", 0.0113, 0.9023, 0.4571], ["O", "2a", 0.0481, 0.2342, 0.7791], ["O", "2a", 0.0917, 0.1323, 0.5104], ["O", "2a", 0.0808, 0.2932, 0.261], ["O", "2a", 0.1597, 0.9421, 0.6673], ["O", "2a", 0.1892, 0.6889, 0.1443], ["O", "2a", 0.1991, 0.7011, 0.7803], ["O", "2a", 0.1978, 0.4609, 0.7124], ["O", "2a", 0.23, 0.9257, 0.9541], ["O", "2a", 0.2575, 0.3554, 0.4353], ["O", "2a", 0.2521, 0.9523, 0.4367], ["O", "2a", 0.2827, 0.5152, 0.9361], ["O", "2a", 0.3012, 0.411, 0.1922], ["O", "2a", 0.2984, 0.1757, 0.2563], ["O", "2a", 0.3112, 0.2137, 0.6827], ["O", "2a", 0.3515, 0.9353, 0.1686], ["O", "2a", 0.4188, 0.5958, 0.7378], ["O", "2a", 0.4282, 0.7622, 0.0009], ["O", "2a", 0.4558, 0.6429, 0.2668], ["O", "2a", 0.463, 1.0061, 0.9491], ["O", "2a", 0.4662, 0.1317, 0.4986], ["O", "2a", 0.4969, 0.8575, 0.4032]], "relaxed_in": "r²SCAN+U (U = 1 eV on V)", "starting_structure": "a calculated one from the Materials Project"}, "values": {"magnetic_order": "ferromagnetic", "kind_of_order_is_decided_in_this_method": false, "net_moment_μB_per_formula_unit": 8.0, "magnetisation_T": 0.19, "site_moments_μB": {"V1": 1.53, "V2": 1.53, "V3": 1.54, "V4": 1.55}, "list_of_orders": [{"order": "spins opposed in all of the V2–V4 pairs at 4.56 Å, none of the V1–V3 pairs at 4.61 Å, all of the V1–V2 pairs at 4.89 Å and none of the V2–V4 pairs at 4.99 Å", "energy_meV_per_magnetic_atom": -0.1}, {"order": "parallel spins", "energy_meV_per_magnetic_atom": 0}, {"order": "spins opposed in half of the V2–V4 pairs at 4.56 Å, none of the V1–V3 pairs at 4.61 Å, half of the V1–V2 pairs at 4.89 Å and half of the V2–V4 pairs at 4.99 Å", "energy_meV_per_magnetic_atom": 0.0}]}, "ground_state": {"method": "r²SCAN+U", "program": "dft", "energy_above_hull_meV_per_atom": 0}, "notes_on_the_results": {"notes": ["By their coarse meshes of k-points, the list's energies can be several meV off.", "The lowest orders that were compared lie within 1 meV per magnetic atom of each other, so in this method the crystal would order only below about 10 K, if at all, unless other pairs of spins couple more strongly.", "The magnetic order is undecided, since the lowest states are too close to rank with confidence. One of them has opposed spins and no net moment, and the values are for another.", "No state is clearly lower than this one, of those found from 50 collinear starts. The list's distances and energies, per V, are from rougher runs with fewer k-points, on the structure relaxed from parallel spins. With the full k-points, and relaxed only where that promised a gain, the best other state lies 0.1 meV per V lower. That is so slight that parallel spins are shown by convention. The gap depends on the order: in r²SCAN+U and on the same k-points, another state, with opposed spins and no net moment, has a gap that is 0.10 eV wider. In the rougher runs, an opposed order at +1.4 meV per V has a gap in r²SCAN+U that is 0.18 eV wider than parallel spins'. The list leaves out further states, from +0.4 up.", "The electrons with a U may settle in several states, and this is the lowest that a search found in this cell."]}}